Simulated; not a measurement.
{"formula": "La3Cu2Al4", "space_group": "C2/m", "property": "Bader charges", "method": {"name": "r²SCAN, with Bader's analysis of the density", "program": "our DFT code", "known_error": "In our tests on over 100 crystals, our DFT code's and VASP's mean charges of an element differed by 0.01 e in the median, and by about 0.3 e at most, in perchlorates, where our DFT code's match a calculation with all the electrons."}, "notes": ["Sites are numbered by element in the order of the structure's list, and are given only where an element's atoms differ by 0.05 e or more.", "A Bader charge is not an oxidation state: in a salt it's usually smaller, and in an alloy it also counts how the atoms share the space.", "Our own script averages the atoms' charges, and gives any maximum of the density on a bond between two like atoms of a non-metal or metalloid to those atoms.", "Electrons between the atoms, as in an electride, count as an atom's unless the density has a maximum there."], "values": {"mean_charges_e": {"La": 1.24, "Cu": -1.52, "Al": -0.17}, "charges_of_unlike_sites_e": {"La1": 1.15, "La2": 1.29, "Al1": 0.13, "Al2": -0.47}, "mean_basin_volumes_Å3": {"La": 24.7, "Cu": 23.9, "Al": 21.5}}, "structure": {"cell": {"a": 10.745, "b": 4.572, "c": 8.613, "beta": 100.34}, "sites": [["La", "2a", 0, 0, 0], ["La", "4i", 0.3855, 0, 0.3013], ["Cu", "4i", 0.3188, 0, 0.6481], ["Al", "4i", 0.1104, 0, 0.4274], ["Al", "4i", 0.2802, 0, 0.9204]], "relaxed_in": "r²SCAN", "starting_structure": "a calculated one from the Alexandria database"}, "ground_state": {"method": "r²SCAN", "program": "our DFT code", "energy_above_hull_meV_per_atom": 78, "magnetic_order": "none"}, "run_times": {"this_property": ["Our DFT code, r²SCAN single point with Bader charges (9 atoms, 450 k-points): 12 s on 16 vCPUs (AMD EPYC)."]}}